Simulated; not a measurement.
{"material": "amorphous SiO₂/largely crystalline HfO₂ with an oxide layer of 75% Na and 25% Sn", "family": "dipole layers between amorphous silica and largely crystalline hafnia", "design": {"dopant": "Sn", "codopant": "Na", "share": 75}, "added_cations_1e14_per_cm2": {"Na": 5.44, "Sn": 1.81}, "method": "Learned potentials made this structure. NEP89 quenched the two films, and PET-MAD relaxed them, and then, with every mass set to 25 u, melted the middle of the stack at 5000 K, held it at 3200 K for 4.5 ps, cooled it to 1400 K in 9 ps and then to 100 K, and relaxed it. r²SCAN at 500 eV (PAW, Γ point, dipole correction) then relaxed it for up to 12 steps, towards 0.12 eV/Å. Atoms tagged 0 stayed where the potentials put them, and those tagged 2 moved as one body. The undoped stacks' and crystalline oxides' values were calculated beforehand in the DFT code, with the same PAW files. A threshold shift is the vacuum step of a blank, which is the same stack with a layer of HfO₂, less this stack's.", "check_against_measurements": "This method missed its check: for six elements, differences between mean shifts were 0.32 V off, where 0.25 was allowed and predicting no change gives 0.44. That supports a large change's direction, and not its size. The other quantities are unchecked. No measured shift was compared for Na. No measured shift was compared for Sn.", "limits": "There is no silicon channel, gate metal or fixed charge, and the layer was put at the interface by hand. The potentials have no explicit long-range electrostatics. PET-MAD's energies favour large dipoles more than r²SCAN's do, so it probably exaggerates differences between layers. The slab's free faces can set its gap. The melt's height is fixed by an assumed volume for each oxide, which the added thickness mostly repeats.", "note": "This is one small glass. Its step scatters from glass to glass by 0.6 to 1.2 V, depending on the layer, so only the mean of many is a prediction. A state's shares are as the DFT code divides it among the atoms, and another division would give other shares.", "zero_of_the_shifts": "The blank only adds HfO₂ to HfO₂, which should shift nothing, yet its vacuum step lies 0.26 ± 0.05 V from that of the stack with no layer, for an unknown cause. So the zero of these shifts is unsure by about that much, and those from the blank were mostly more negative than the measured ones.", "threshold_shift_of_all_cells_V": {"mean": -1.238, "standard_error": 0.077, "cells": 121, "mean_from_the_stack_with_no_layer": -0.966}, "r2SCAN": {"vacuum_step_hafnia_less_silica_eV": 0.754, "slab_gap_eV": 2.598, "highest_filled_state_shares": {"O": 0.95, "Si": 0.0, "Hf": 0.05, "Na": 0.0, "Sn": 0.0}, "lowest_empty_state_shares": {"O": 0.57, "Si": 0.16, "Hf": 0.01, "Na": 0.08, "Sn": 0.19}, "threshold_shift_V": -1.72, "largest_force_left_eV_per_angstrom": 0.083, "dopants": {"Na": {"effective_coordination_number": 3.56, "oxygen_bond_angstrom": 2.38, "share_of_its_oxygens_on_Si": 0.62, "share_of_its_oxygens_on_Hf": 0.52}, "Sn": {"effective_coordination_number": 4.93, "oxygen_bond_angstrom": 2.019, "share_of_its_oxygens_on_Si": 0.8, "share_of_its_oxygens_on_Hf": 0.2}}, "Si_O_Si_bridges": 41, "oxygens_on_one_Si": 14, "O_O_bonds": 0}, "HSE06_on_that_structure": {"vacuum_step_hafnia_less_silica_eV": 0.698, "slab_gap_eV": 3.585}, "structure_from_the_learned_potentials": {"cell_angstrom": [10.5, 10.5, 28.0], "elements": "O Si Si Si O O O Si O O O O O O O Si O O Si Si O O Si O O Si O O Si O Si O Si O Si O O O Si O O O O O Si Si O O O Si O O O O Si O O Si O O O O O Si O Si O Si Si Si O O O O Hf O O O Hf Hf O Hf O Hf Hf O O Hf O O O O Hf O O O O Hf Hf O O O Hf O O Hf O O O O Hf O Hf Hf O O Hf Hf Hf O O O O O O O O O Hf O O Hf Hf Hf Hf O O O O Hf O O O O Na O Na Na Sn Sn O Na Na O O O O Na O", "tags": "000101011001010100111011011100010111100000010000100101010111101011000101121212111112222212121112122222221121222112121211212212111121221211222111111111111111111", "positions_angstrom": [[7.743, 0.365, 5.356], [9.655, 6.299, 7.975], [7.18, 1.645, 6.231], [9.408, 6.344, 11.247], [1.966, 5.513, 5.558], [2.465, 3.409, 9.454], [10.245, 7.582, 7.19], [2.501, 9.728, 10.079], [3.811, 8.921, 10.512], [6.762, 8.245, 5.162], [7.498, 1.3, 7.809], [0.644, 0.997, 15.48], [8.402, 5.485, 7.324], [7.344, 8.918, 12.457], [0.429, 5.288, 7.897], [10.12, 0.819, 14.27], [3.124, 0.401, 6.583], [3.268, 7.054, 7.321], [10.374, 9.321, 11.895], [2.933, 5.664, 12.811], [6.801, 1.033, 11.92], [9.973, 4.476, 5.605], [4.198, 7.37, 10.817], [6.632, 3.798, 15.207], [5.882, 6.712, 7.149], [2.236, 5.385, 15.544], [6.525, 6.991, 14.151], [7.192, 9.967, 9.87], [1.796, 0.036, 7.453], [5.55, 1.588, 6.032], [4.544, 6.226, 7.907], [8.36, 10.348, 18.311], [3.195, 3.532, 7.999], [9.382, 6.542, 9.586], [2.813, 2.494, 14.539], [8.658, 0.504, 14.839], [1.234, 6.065, 16.643], [1.057, 1.199, 8.347], [6.973, 10.341, 8.358], [4.412, 6.795, 5.022], [4.245, 4.676, 7.525], [9.366, 8.758, 5.17], [4.045, 2.17, 8.108], [2.933, 6.803, 11.641], [7.913, 9.271, 5.751], [8.308, 4.665, 5.927], [7.144, 5.593, 5.123], [2.264, 9.379, 8.498], [2.35, 4.334, 12.128], [2.872, 6.86, 5.743], [5.365, 10.351, 8.0], [4.543, 6.491, 9.489], [7.734, 9.245, 7.4], [1.178, 9.472, 10.948], [6.051, 6.814, 5.537], [2.803, 0.849, 10.263], [7.751, 3.126, 5.901], [7.527, 10.216, 11.487], [0.483, 2.235, 10.65], [5.507, 7.385, 11.697], [10.077, 7.716, 11.915], [1.903, 3.441, 6.987], [10.077, 4.952, 11.742], [0.908, 4.65, 6.464], [1.953, 6.088, 14.076], [6.835, 7.37, 12.598], [0.64, 10.018, 6.481], [0.274, 8.526, 5.99], [4.538, 0.976, 7.15], [1.737, 1.963, 9.685], [1.712, 7.989, 5.352], [9.189, 10.259, 11.272], [8.332, 8.486, 16.24], [2.19, 5.791, 21.156], [7.521, 10.404, 16.449], [10.164, 2.296, 20.95], [8.853, 7.468, 18.965], [2.191, 9.292, 21.159], [3.892, 2.317, 18.963], [4.837, 5.54, 18.819], [9.878, 2.302, 13.466], [10.021, 5.694, 18.853], [3.74, 5.681, 16.043], [3.657, 9.29, 22.557], [6.321, 0.548, 21.455], [7.437, 2.299, 21.157], [4.909, 5.797, 20.973], [6.321, 7.546, 21.455], [1.96, 3.769, 15.254], [4.952, 0.544, 22.929], [3.571, 4.196, 19.42], [7.767, 4.048, 22.973], [7.417, 7.344, 17.547], [5.939, 0.362, 15.224], [3.737, 7.25, 18.515], [7.434, 9.297, 21.16], [6.344, 4.183, 19.258], [3.657, 2.29, 22.557], [8.914, 2.296, 22.537], [10.206, 7.546, 22.904], [7.766, 0.549, 22.972], [10.162, 5.795, 20.95], [3.656, 5.791, 22.555], [4.909, 9.296, 20.974], [8.948, 3.98, 19.29], [1.972, 0.206, 16.774], [2.509, 7.54, 22.973], [8.698, 5.545, 17.242], [2.509, 4.041, 22.973], [4.952, 7.542, 22.93], [1.077, 0.541, 21.438], [6.097, 5.819, 17.021], [4.838, 9.178, 18.836], [1.077, 4.041, 21.435], [2.986, 9.697, 18.303], [2.508, 0.54, 22.978], [7.696, 3.743, 17.732], [8.914, 5.795, 22.537], [0.072, 2.456, 18.822], [0.938, 4.21, 19.285], [10.207, 4.043, 22.906], [6.135, 7.441, 19.319], [10.204, 0.546, 22.905], [4.952, 4.044, 22.931], [2.613, 8.904, 15.908], [4.91, 2.298, 20.974], [0.47, 0.501, 19.373], [9.493, 2.718, 17.236], [9.868, 9.306, 18.878], [6.016, 8.991, 17.218], [2.192, 2.29, 21.159], [5.387, 2.165, 15.782], [1.076, 7.542, 21.435], [8.913, 9.295, 22.537], [2.113, 7.814, 17.542], [7.436, 5.796, 21.158], [2.096, 1.895, 18.081], [0.512, 9.217, 17.245], [7.767, 7.545, 22.972], [6.321, 4.046, 21.456], [10.162, 9.296, 20.95], [4.63, 3.082, 17.34], [0.895, 7.438, 19.223], [3.266, 1.328, 15.61], [7.571, 2.22, 13.592], [7.034, 1.917, 17.022], [4.534, 1.772, 12.056], [10.141, 3.687, 15.466], [0.695, 3.316, 12.303], [5.509, 5.43, 15.027], [4.433, 5.484, 13.334], [4.748, 8.982, 15.114], [10.328, 8.262, 15.182], [5.219, 0.629, 19.156], [4.325, 2.949, 14.146], [1.995, 1.988, 13.241], [7.892, 6.369, 11.861], [9.327, 1.301, 9.492], [0.105, 9.968, 13.377]]}, "structure_after_r2SCAN": {"cell_angstrom": [10.5, 10.5, 28.0], "elements": "O Si Si Si O O O Si O O O O O O O Si O O Si Si O O Si O O Si O O Si O Si O Si O Si O O O Si O O O O O Si Si O O O Si O O O O Si O O Si O O O O O Si O Si O Si Si Si O O O O Hf O O O Hf Hf O Hf O Hf Hf O O Hf O O O O Hf O O O O Hf Hf O O O Hf O O Hf O O O O Hf O Hf Hf O O Hf Hf Hf O O O O O O O O O Hf O O Hf Hf Hf Hf O O O O Hf O O O O Na O Na Na Sn Sn O Na Na O O O O Na O", "tags": "000101011001010100111011011100010111100000010000100101010111101011000101121212111112222212121112122222221121222112121211212212111121221211222111111111111111111", "positions_angstrom": [[7.743, 0.365, 5.356], [9.655, 6.299, 7.975], [7.18, 1.645, 6.231], [9.501, 6.375, 11.234], [1.966, 5.513, 5.558], [2.455, 3.407, 9.436], [10.245, 7.582, 7.19], [2.613, 9.76, 10.042], [3.985, 9.018, 10.394], [6.762, 8.245, 5.162], [7.498, 1.3, 7.809], [0.917, 0.963, 15.299], [8.402, 5.485, 7.324], [7.451, 9.035, 12.436], [0.429, 5.288, 7.897], [10.333, 0.898, 14.15], [3.124, 0.401, 6.583], [3.268, 7.054, 7.321], [10.516, 9.318, 11.79], [3.041, 5.783, 12.728], [7.221, 1.202, 11.671], [9.973, 4.476, 5.605], [4.325, 7.475, 10.771], [6.831, 3.85, 14.941], [5.882, 6.712, 7.149], [2.371, 5.348, 15.443], [6.595, 7.082, 14.075], [7.138, 9.898, 9.857], [1.796, 0.036, 7.453], [5.55, 1.588, 6.032], [4.544, 6.226, 7.907], [8.618, 10.352, 18.063], [3.195, 3.532, 7.999], [9.403, 6.552, 9.57], [3.015, 2.512, 14.386], [8.872, 0.556, 14.661], [1.355, 5.997, 16.543], [1.057, 1.199, 8.347], [6.973, 10.341, 8.358], [4.412, 6.795, 5.022], [4.245, 4.676, 7.525], [9.366, 8.758, 5.17], [4.045, 2.17, 8.108], [3.057, 6.992, 11.632], [7.913, 9.271, 5.751], [8.308, 4.665, 5.927], [7.144, 5.593, 5.123], [2.264, 9.379, 8.498], [2.45, 4.517, 11.942], [2.872, 6.86, 5.743], [5.365, 10.351, 8.0], [4.588, 6.51, 9.478], [7.734, 9.245, 7.4], [1.367, 9.375, 10.937], [6.051, 6.814, 5.537], [2.828, 0.883, 10.221], [7.751, 3.126, 5.901], [7.716, 10.228, 11.372], [0.491, 2.29, 10.643], [5.673, 7.494, 11.58], [10.209, 7.716, 11.892], [1.903, 3.441, 6.987], [10.136, 4.96, 11.691], [0.908, 4.65, 6.464], [2.045, 6.109, 14.004], [6.949, 7.476, 12.551], [0.64, 10.018, 6.481], [0.274, 8.526, 5.99], [4.538, 0.976, 7.15], [1.711, 1.957, 9.663], [1.712, 7.989, 5.352], [9.337, 10.156, 11.041], [8.615, 8.512, 15.972], [2.524, 5.795, 20.873], [7.735, 10.403, 16.227], [10.497, 2.3, 20.666], [9.167, 7.449, 18.648], [2.525, 9.296, 20.876], [4.163, 2.334, 18.737], [5.115, 5.533, 18.588], [10.094, 2.405, 13.407], [10.362, 5.702, 18.551], [3.868, 5.691, 15.925], [3.991, 9.294, 22.273], [6.655, 0.551, 21.171], [7.77, 2.302, 20.874], [5.243, 5.8, 20.689], [6.655, 7.549, 21.172], [2.112, 3.756, 15.086], [5.286, 0.548, 22.646], [3.866, 4.203, 19.219], [8.101, 4.051, 22.69], [7.702, 7.34, 17.263], [6.177, 0.414, 14.944], [4.045, 7.252, 18.304], [7.768, 9.301, 20.876], [6.643, 4.191, 18.986], [3.991, 2.294, 22.273], [9.248, 2.3, 22.254], [10.54, 7.55, 22.621], [8.099, 0.552, 22.689], [10.496, 5.799, 20.666], [3.99, 5.794, 22.271], [5.242, 9.3, 20.69], [9.265, 3.984, 19.02], [2.232, 0.186, 16.6], [2.843, 7.544, 22.69], [8.94, 5.524, 16.94], [2.843, 4.045, 22.689], [5.286, 7.546, 22.646], [1.411, 0.545, 21.154], [6.302, 5.867, 16.767], [5.128, 9.162, 18.578], [1.411, 4.044, 21.151], [3.246, 9.643, 18.076], [2.842, 0.544, 22.694], [8.0, 3.732, 17.507], [9.248, 5.798, 22.254], [0.371, 2.472, 18.524], [1.254, 4.207, 18.992], [10.541, 4.046, 22.622], [6.468, 7.468, 19.035], [10.538, 0.549, 22.622], [5.286, 4.048, 22.647], [2.886, 8.882, 15.672], [5.244, 2.301, 20.69], [0.771, 0.498, 19.036], [9.81, 2.773, 16.92], [10.14, 9.308, 18.616], [6.275, 8.988, 16.927], [2.525, 2.293, 20.875], [5.627, 2.2, 15.563], [1.41, 7.546, 21.151], [9.246, 9.299, 22.254], [2.425, 7.799, 17.317], [7.77, 5.8, 20.874], [2.4, 1.916, 17.825], [0.799, 9.176, 16.997], [8.101, 7.549, 22.688], [6.655, 4.05, 21.172], [10.496, 9.299, 20.666], [4.885, 3.13, 17.108], [1.201, 7.44, 18.97], [3.518, 1.32, 15.391], [7.818, 2.257, 13.534], [7.299, 1.941, 16.754], [4.742, 1.811, 11.989], [10.123, 4.177, 15.278], [0.89, 3.402, 12.249], [5.637, 5.439, 14.881], [4.548, 5.591, 13.213], [5.002, 9.016, 14.916], [10.65, 8.349, 14.954], [5.455, 0.631, 18.807], [4.502, 3.047, 13.98], [2.245, 2.062, 13.034], [7.998, 6.446, 11.853], [8.809, 2.045, 10.138], [0.256, 10.065, 13.203]]}, "run_times": ["melt and quench of 2 cells with the learned potential PET-MAD, 64 runs (159 atoms): 3,221 to 5,228 s each on 4 vCPUs (AMD EPYC, Intel Xeon).", "r²SCAN relaxation, 124 runs (159 atoms): 97 to 925 s each on 16 vCPUs (AMD EPYC, Intel Xeon).", "HSE06 single point, 4 runs (159 atoms): 355 to 766 s each on 16 vCPUs (AMD EPYC, Intel Xeon)."]}